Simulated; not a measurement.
{"formula": "MnRhSnO6", "space_group": "P4_2nm", "property": "magnetic ordering temperature, exchange couplings and magnons", "method": {"name": "r²SCAN linear response, with a classical Monte Carlo", "program": "The DFT code and UppASD 6.0.2"}, "notes": ["The spins are turned slightly, with all the electrons free to relax, and the energy is mapped on E = −Σ J e·e over pairs of unit vectors, so a positive J favours parallel spins.", "In a ferrimagnet the Curie–Weiss temperature describes only the susceptibility far above the transition, and says little about the transition itself.", "The response leaves out the U with which the crystal was relaxed.", "The Curie–Weiss temperature is much rougher than an ordering temperature, and can have the wrong sign where couplings compete.", "A coupling's neighbours are the number of such pairs that an atom of its first site has, on average.", "The values leave out spin–orbit coupling.", "The remaining notes are on the crystal's structure and ground state.", "The magnetic orders were compared without spin–orbit coupling, which is strong on Rh, and can change which is lowest.", "r²SCAN+U can choose the wrong magnetic order, or give one to a crystal that really has none."], "caution": "Some of these results are doubtful; see the notes after them.", "values": {"curie_temperature_K": 99, "mean_field_temperature_K": 176, "curie_weiss_temperature_K": -121, "model_keeps_the_order": true, "magnon_bandwidth_meV": 100, "spin_wave_stiffness_meV_Å2": 167, "exchange_stiffness_pJ_per_m": 1.4, "mean_spins_with_what_they_induce_μB": {"Mn": 2.91, "Rh": 0.91}, "chief_couplings": [{"pair": "Mn–Rh", "distance_Å": 3.08, "neighbours": 1, "spins": "opposed", "J_meV": -3.7}, {"pair": "Mn–Rh", "distance_Å": 3.56, "neighbours": 2, "spins": "opposed", "J_meV": -18.0}, {"pair": "Mn–Rh", "distance_Å": 3.56, "neighbours": 2, "spins": "opposed", "J_meV": -3.3}, {"pair": "Mn–Rh", "distance_Å": 5.5, "neighbours": 4, "spins": "opposed", "J_meV": -0.7}, {"pair": "Mn–Mn", "distance_Å": 4.55, "neighbours": 4, "spins": "parallel", "J_meV": -0.7}, {"pair": "Rh–Rh", "distance_Å": 4.55, "neighbours": 4, "spins": "parallel", "J_meV": -0.7}]}, "structure": {"cell": {"a": 4.55, "c": 9.236}, "sites": [["Mn", "2a", 0, 0, 0], ["Rh", "2a", 0, 0, 0.3339], ["Sn", "2a", 0, 0, 0.6655], ["O", "4c", 0.1846, 0.1846, 0.1598], ["O", "4c", 0.1963, 0.1963, 0.8403], ["O", "4c", 0.2034, 0.2034, 0.4967]], "relaxed_in": "r²SCAN+U (U = 1.7 eV on Mn)", "starting_structure": "a calculated one from the Alexandria database"}, "ground_state": {"method": "r²SCAN+U", "program": "dft", "energy_above_hull_meV_per_atom": 80, "magnetic_order": "ferrimagnetic"}, "notes_on_the_results": {"notes": ["In this calculation it is an insulator, with a gap of 0.24 eV. That is judged on a k-mesh, between whose points so narrow a gap may close.", "All of one atom's couplings add up to: Mn +45.5, Rh +45.3 meV. In such a sum each counts as positive where it favours this order. The model fades them out between 7 and 14 Å, and each sum is of the faded ones, though the chief couplings are given whole. In the model, parallel spins lie 49 meV per spin above this order, with the structure held.", "In the model this order is stable against every small turn, so no spiral, canting or other order lies lower.", "The magnons are from linear spin-wave theory without anisotropy. Their stiffness is the geometric mean of three principal values that run from 120 to 200 meV Å².", "The response is on a k-mesh of 144 points, with a smearing of 0.05 eV.", "Moments on 4d and 5d elements, here Rh, often shrink when they're turned far, which this model leaves out.", "With the same couplings, quantum spins that all had one S would have mean-field and Curie–Weiss temperatures (S + 1)/S times as large as these classical ones. But the model's moments differ in size, and if the real spins do too, no such factor holds.", "For Cr, Mn, Fe and Ni, r²SCAN's couplings are usually too strong (judging by Alaei et al., arXiv:2504.15764). Classical spins order too low, which partly hides that in the temperature.", "The remaining notes are on the crystal's structure and ground state.", "The crystal has moments on Rh, which has no U, and in our tests on such compounds so narrow a gap in r²SCAN+U was typically a seventh of HSE06's."]}, "run_times": {"this_property": ["r²SCAN single point (18 atoms, 72 k-points, spin-polarised, light settings): 33 s on 4 vCPUs (AMD EPYC).", "r²SCAN single point with exchange couplings (18 atoms, 144 k-points, spin-polarised): 4.2 min on 16 vCPUs (Intel Xeon).", "UppASD, classical Heisenberg Monte Carlo temperature scan with the model's ground state and spin waves (4 spins and 490 couplings per cell, supercells of some thousands of spins): 1.8 min on 2 vCPUs (AMD EPYC).", "Together these used 74 vCPU-minutes."]}}